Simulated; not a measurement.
{"subject": "Diffusion of Cu along the Σ5 (210)[001] symmetric tilt boundary of Mo (bcc)", "series": ["Solutes and the host's own atoms diffusing along the Σ5 (210)[001] symmetric tilt boundary of Mo (bcc), in which the moving element changes", "Diffusion of Cu along grain boundaries of Mo (bcc), in which the boundary changes", "Diffusion of Cu along the Σ5 (210)[001] symmetric tilt boundary of metals, in which the host changes"], "method": "Plane-wave PAW r²SCAN, at a cutoff of 450 eV, with no spin–orbit coupling, zero-point energy, tunnelling or entropy. The periodic cell has 146 sites and one defect, 7.0 Å from its images. Its size is fixed, as are the atoms at its second boundary, 13.1 Å away. The perfect crystal's cell has 128 sites, and meshes that are about as dense. A learned potential proposed the defect's forms and the hops between them, some of several atoms at once, within about 4.5 Å of the boundary. An optimiser of ours then relaxed on r²SCAN's forces the forms that might be lowest, and the forms and saddles of the lowest routes, aiming at 0.03 eV/Å, on 4 k-points and with a Gaussian smearing of 0.25 eV. Those runs had no spin. It passed by those of the host's hops that the potential, corrected by the case's DFT results, put about 0.3 eV or more under their route's top. For some lesser hop it found only a path that stays under the route's top, and no saddle. Hops in which atoms pass from site to site in a ring round the cell were left out. Each relaxed hop was traced from end to end, in steps that move no atom by more than about 1 Å, so a short one may have no points but its ends and its top. No frequencies were calculated. Each energy is a single point on 24 k-points, with a search for lower electronic states, extrapolated from a smearing of 0.15 eV. There the program solves a few k-points and interpolates to the rest, and the search's trials take a coarser mesh. The other methods are such single points on r²SCAN's deciding structures, on 24 k-points, scaled to their own volume of Mo: PBEsol (360 eV, lengths × 0.9932) and RPBE (360 eV, lengths × 1.008). Lengths, charges and moments are r²SCAN's. A route is a chain of hops that carries Cu on without end, at least partly along the named direction, and its migration barrier is its highest point over that defect's lowest form. A guest and its vacancy or extra atom travel together, within about half the cell's width, so routes on which they part are left out. Each activation energy counts from the lowest state in its own cell, so where the boundary binds the mover it can have a higher one than the crystal and still carry more. An activation energy adds the cost of forming that defect from the lowest state of Cu in the same cell, with the host's atoms taken from or given to the perfect crystal.", "known_errors": "In random cases without a gap, a second search, twice as hard and on another potential, changed the easiest direction's value by 0.03 eV on average (2% of the mean value), and by over 0.1 eV in 4 of 32, and the other direction's by 0.02 eV on average (1% of the mean value), and by over 0.1 eV in 3 of 32. In tests, mostly of metals' grain boundaries, a new search in a cell of about twice the area changed the easiest direction's value by 0.15 eV on average (8% of the mean value), and by over 0.1 eV in 7 of 12, and the other direction's by 0.13 eV on average (6% of the mean value), and by over 0.1 eV in 3 of 11. One ordered boundary or interface at 0 K isn't a real one, which is more disordered and has many routes.", "lab_check": "This sort missed its lab check, of activation energies in metals. Differences between guests in one metal were off by 0.41 eV, or 148% of their measured size. Differences between metals' self-diffusion were off by 0.50 eV, or 54% of their measured size. Most guests' measurements are of the triple product, which includes segregation, and were compared with the route's top over the guest in the perfect crystal. The median of three of our higher-energy boundaries stood for a polycrystal. Each was taken in its easiest direction, though a real polycrystal needs the harder ones too.", "clean_boundary": {"method": "r²SCAN", "crystal": "bcc", "sigma": 5, "disorientation_deg": 36.87, "energy_J_m2": 2.16, "excess_volume_A": 0.24, "work_of_separation_J_m2": 4.6, "roomiest_hole_radius_A": 2.07, "roomiest_hole_radius_in_the_bulk_A": 1.76, "repeat_in_coincidence_cells": 4, "found_by": "A search of 8,089 trials on interatomic potentials, ranked by the learned PET-MAD, varied the grains' slide, the boundary's number of atoms and its repeat, at the crystal's composition. r²SCAN relaxed the lowest candidates, and this is the lowest of those that ended soundly, or the simplest that ties with it. Another form lies within 3% of its energy."}, "doubts": ["Some of these results are doubtful; see the notes after them."], "in_the_perfect_crystal": [{"defect": "Cu on a site", "searched": {"PET-MAD": {"starts": 5, "forms": 1}, "r²SCAN": {"forms": 1}}, "forms": [{"form": "A", "Cu": {"neighbours_A": {"Mo": [2.74, 2.74, 2.75, 2.75, 2.75, 2.75, 2.75, 2.75, 3.1, 3.1, 3.1, 3.1, 3.1, 3.1]}, "next_atom_beyond_those_A": 4.45, "Voronoi_volume_A3": 15.7, "from_the_nearest_Mo_site_A": 0.0, "Bader_charge_e": -0.36}, "over_the_lowest_form_eV": {"r²SCAN": 0.0}}], "lowest_form_over_the_lowest_state_of_Cu_here_eV": {"r²SCAN": 0.0, "PBEsol": 0.0, "RPBE": 0.0}}, {"defect": "Cu in place of Mo, with one Mo vacancy", "searched": {"PET-MAD": {"starts": 25, "forms": 7, "paths": 16}, "r²SCAN": {"forms": 2, "paths": 2, "further_tops_looked_at": 1}}, "forms": [{"form": "A", "Cu": {"neighbours_A": {"Mo": [2.71, 2.71, 2.71, 2.76, 2.76, 2.76, 2.85, 3.02, 3.02, 3.02, 3.17, 3.17, 3.17]}, "next_atom_beyond_those_A": 4.34, "Voronoi_volume_A3": 17.2, "from_the_nearest_Mo_site_A": 0.11, "Bader_charge_e": -0.36}, "emptiest_Mo_site_before_it_was_emptied": {"neighbours_A": {"Mo": [2.73, 2.73, 2.73, 2.73, 2.73, 2.73, 2.73, 2.73, 3.15, 3.15, 3.15, 3.15, 3.15, 3.15]}, "next_atom_beyond_those_A": 4.46, "Voronoi_volume_A3": 15.6}, "nearest_atom_to_that_site_now_A": 2.61, "Cu_to_that_A": 2.61, "over_the_lowest_form_eV": {"r²SCAN": 0.0}}, {"form": "B", "Cu": {"neighbours_A": {"Mo": [2.73, 2.73, 2.73, 2.73, 2.74, 2.74, 2.74, 2.75, 3.09, 3.09, 3.09, 3.09, 3.11]}, "next_atom_beyond_those_A": 4.43, "Voronoi_volume_A3": 15.9, "from_the_nearest_Mo_site_A": 0.0, "Bader_charge_e": -0.45}, "emptiest_Mo_site_before_it_was_emptied": {"neighbours_A": {"Mo": [2.73, 2.73, 2.73, 2.73, 2.73, 2.73, 2.73, 2.73, 3.15, 3.15, 3.15, 3.15, 3.15, 3.15]}, "next_atom_beyond_those_A": 4.46, "Voronoi_volume_A3": 15.6}, "nearest_atom_to_that_site_now_A": 2.71, "Cu_to_that_A": 3.15, "over_the_lowest_form_eV": {"r²SCAN": 0.34}}], "lowest_form_over_the_lowest_state_of_Cu_here_eV": {"r²SCAN": 2.88, "PBEsol": 2.83, "RPBE": 2.59}, "main_hops": [{"hop": 1, "between_forms": ["A", "A"], "atoms_that_move_A": [["Cu", 2.5]], "Cu_at_the_top": {"neighbours_A": {"Mo": [2.63, 2.63, 2.63, 2.63, 2.63, 2.63]}, "next_atom_beyond_those_A": 3.38, "Voronoi_volume_A3": 19.0, "Bader_charge_e": -0.28}, "top_over_its_two_ends_eV": {"r²SCAN": [0.58, 0.58]}, "top_over_the_lowest_form_eV": {"r²SCAN": 0.58}}, {"hop": 2, "between_forms": ["A", "B"], "atoms_that_move_A": [["Mo", 2.65]], "Mo_at_the_top": {"neighbours_A": {"Mo": [2.6, 2.61, 2.71, 2.71, 2.71], "Cu": [2.65]}, "next_atom_beyond_those_A": 3.18, "Voronoi_volume_A3": 19.1, "Bader_charge_e": 0.17}, "top_over_its_two_ends_eV": {"r²SCAN": [1.35, 1.01]}, "top_over_the_lowest_form_eV": {"r²SCAN": 1.35}}], "lowest_route_in_any_direction": {"hops_in_a_repeat": 5, "repeat_A": 2.74, "highest_hop": 2, "migration_barrier_eV": {"r²SCAN": 1.35, "PBEsol": 1.23, "RPBE": 1.21}}}, {"defect": "Cu as an interstitial, or on a site beside an interstitial Mo atom", "searched": {"PET-MAD": {"starts": 68, "forms": 6, "paths": 140}, "r²SCAN": {"forms": 2, "paths": 15, "further_tops_looked_at": 6}}, "forms": [{"form": "A", "Cu": {"neighbours_A": {"Mo": [2.21, 2.22, 2.22, 2.22, 2.8, 2.82, 2.82, 2.83]}, "next_atom_beyond_those_A": 3.63, "Voronoi_volume_A3": 12.6, "from_the_nearest_Mo_site_A": 1.75, "Bader_charge_e": -0.69}, "over_the_lowest_form_eV": {"r²SCAN": 0.0}}], "lowest_form_over_the_lowest_state_of_Cu_here_eV": {"r²SCAN": 5.48, "PBEsol": 5.53, "RPBE": 5.32}, "main_hops": [{"hop": 1, "between_forms": ["A", "A"], "atoms_that_move_A": [["Cu", 4.04]], "Cu_at_the_top": {"neighbours_A": {"Mo": [2.17, 2.19, 2.23, 2.43, 2.43, 2.74]}, "next_atom_beyond_those_A": 3.13, "Voronoi_volume_A3": 12.7, "Bader_charge_e": -0.72}, "top_over_its_two_ends_eV": {"r²SCAN": [0.13, 0.13]}, "top_over_the_lowest_form_eV": {"r²SCAN": 0.13}}], "lowest_route_in_any_direction": {"hops_in_a_repeat": 2, "repeat_A": 6.3, "highest_hop": 1, "migration_barrier_eV": {"r²SCAN": 0.13, "PBEsol": 0.13, "RPBE": 0.13}}}], "at_the_boundary": [{"defect": "Cu on a site", "searched": {"PET-MAD": {"starts": 43, "forms": 29}, "r²SCAN": {"forms": 3}}, "forms": [{"form": "A", "Cu": {"height_A": 0.58, "neighbours_A": {"Mo": [2.49, 2.51, 2.53, 2.56, 2.57, 2.69, 2.71, 2.79, 2.83, 2.87]}, "next_atom_beyond_those_A": 3.83, "Voronoi_volume_A3": 14.2, "from_the_nearest_Mo_site_A": 0.48, "Bader_charge_e": -0.62}, "over_the_lowest_form_eV": {"r²SCAN": 0.0}}, {"form": "B", "Cu": {"height_A": 0.57, "neighbours_A": {"Mo": [2.49, 2.5, 2.53, 2.56, 2.57, 2.68, 2.71, 2.8, 2.83, 2.87]}, "next_atom_beyond_those_A": 3.83, "Voronoi_volume_A3": 14.2, "from_the_nearest_Mo_site_A": 1.05, "Bader_charge_e": -0.62}, "host_atoms_well_off_their_sites": 2, "over_the_lowest_form_eV": {"r²SCAN": 0.03}}], "lowest_form_over_the_lowest_state_of_Cu_here_eV": {"r²SCAN": 0.0, "PBEsol": 0.0, "RPBE": 0.0}}, {"defect": "Cu in place of Mo, with one Mo vacancy", "searched": {"PET-MAD": {"starts": 329, "forms": 356, "paths": 871}, "r²SCAN": {"forms": 47, "paths": 24, "further_tops_looked_at": 49}}, "forms": [{"form": "A", "Cu": {"height_A": 1.07, "neighbours_A": {"Mo": [2.54, 2.59, 2.63, 2.65, 2.69, 2.77, 2.79, 2.85, 2.92, 3.0]}, "next_atom_beyond_those_A": 3.32, "Voronoi_volume_A3": 15.5, "from_the_nearest_Mo_site_A": 0.39, "Bader_charge_e": -0.57}, "emptiest_Mo_site_before_it_was_emptied": {"height_A": 0.29, "neighbours_A": {"Mo": [2.51, 2.57, 2.59, 2.64, 2.72, 2.76, 2.78, 2.94, 3.03]}, "next_atom_beyond_those_A": 3.26, "Voronoi_volume_A3": 15.8}, "nearest_atom_to_that_site_now_A": 1.49, "Cu_to_that_A": 3.33, "host_atoms_well_off_their_sites": 3, "over_the_lowest_form_eV": {"r²SCAN": 0.0}}, {"form": "B", "Cu": {"height_A": 1.06, "neighbours_A": {"Mo": [2.55, 2.6, 2.61, 2.66, 2.7, 2.75, 2.77, 2.86, 2.91, 3.0]}, "next_atom_beyond_those_A": 3.32, "Voronoi_volume_A3": 15.5, "from_the_nearest_Mo_site_A": 0.41, "Bader_charge_e": -0.58}, "emptiest_Mo_site_before_it_was_emptied": {"height_A": 0.13, "neighbours_A": {"Mo": [2.51, 2.57, 2.58, 2.64, 2.73, 2.82, 2.86, 3.0, 3.04]}, "next_atom_beyond_those_A": 3.26, "Voronoi_volume_A3": 16.4}, "nearest_atom_to_that_site_now_A": 1.54, "Cu_to_that_A": 3.51, "host_atoms_well_off_their_sites": 2, "over_the_lowest_form_eV": {"r²SCAN": 0.05}}, {"form": "C", "Cu": {"height_A": 1.07, "neighbours_A": {"Mo": [2.54, 2.59, 2.62, 2.65, 2.7, 2.76, 2.78, 2.85, 2.93, 3.0]}, "next_atom_beyond_those_A": 3.31, "Voronoi_volume_A3": 15.5, "from_the_nearest_Mo_site_A": 0.42, "Bader_charge_e": -0.58}, "emptiest_Mo_site_before_it_was_emptied": {"height_A": 0.13, "neighbours_A": {"Mo": [2.51, 2.57, 2.58, 2.64, 2.73, 2.82, 2.86, 3.0, 3.04]}, "next_atom_beyond_those_A": 3.26, "Voronoi_volume_A3": 16.4}, "nearest_atom_to_that_site_now_A": 1.4, "Cu_to_that_A": 5.31, "host_atoms_well_off_their_sites": 2, "over_the_lowest_form_eV": {"r²SCAN": 0.05}}, {"form": "D", "Cu": {"height_A": 0.28, "neighbours_A": {"Mo": [2.56, 2.61, 2.63, 2.8, 2.8, 2.8, 2.85, 2.92, 3.14, 3.22]}, "next_atom_beyond_those_A": 3.31, "Voronoi_volume_A3": 17.3, "from_the_nearest_Mo_site_A": 0.14, "Bader_charge_e": -0.42}, "emptiest_Mo_site_before_it_was_emptied": {"height_A": 0.29, "neighbours_A": {"Mo": [2.51, 2.57, 2.59, 2.64, 2.72, 2.76, 2.78, 2.94, 3.03]}, "next_atom_beyond_those_A": 3.26, "Voronoi_volume_A3": 15.8}, "nearest_atom_to_that_site_now_A": 1.45, "Cu_to_that_A": 4.88, "host_atoms_well_off_their_sites": 2, "over_the_lowest_form_eV": {"r²SCAN": 0.38}}, {"form": "E", "Cu": {"height_A": 1.0, "neighbours_A": {"Mo": [2.77, 2.81, 2.82, 2.87, 2.92, 2.94, 3.02, 3.08, 3.1, 3.1, 3.13, 3.19, 3.19]}, "next_atom_beyond_those_A": 3.56, "Voronoi_volume_A3": 18.2, "from_the_nearest_Mo_site_A": 0.41, "Bader_charge_e": -0.27}, "emptiest_Mo_site_before_it_was_emptied": {"height_A": 0.29, "neighbours_A": {"Mo": [2.51, 2.57, 2.59, 2.64, 2.72, 2.76, 2.78, 2.94, 3.03]}, "next_atom_beyond_those_A": 3.26, "Voronoi_volume_A3": 15.8}, "nearest_atom_to_that_site_now_A": 1.47, "Cu_to_that_A": 6.6, "host_atoms_well_off_their_sites": 2, "over_the_lowest_form_eV": {"r²SCAN": 0.73}}, {"form": "F", "Cu": {"height_A": 0.02, "neighbours_A": {"Mo": [2.33, 2.33, 2.56, 2.57, 2.61, 2.64, 2.7, 2.72]}, "next_atom_beyond_those_A": 3.09, "Voronoi_volume_A3": 13.8, "from_the_nearest_Mo_site_A": 1.73, "Bader_charge_e": -0.84}, "emptiest_Mo_site_before_it_was_emptied": {"height_A": 1.01, "neighbours_A": {"Mo": [2.57, 2.58, 2.64, 2.65, 2.72, 2.75, 2.8, 3.01, 3.05, 3.17, 3.19]}, "next_atom_beyond_those_A": 3.34, "Voronoi_volume_A3": 16.0}, "nearest_atom_to_that_site_now_A": 2.17, "Cu_to_that_A": 3.36, "host_atoms_well_off_their_sites": 2, "over_the_lowest_form_eV": {"r²SCAN": 1.94}}, {"form": "G", "Cu": {"height_A": 0.02, "neighbours_A": {"Mo": [2.33, 2.33, 2.56, 2.57, 2.61, 2.64, 2.71, 2.73]}, "next_atom_beyond_those_A": 3.11, "Voronoi_volume_A3": 13.8, "from_the_nearest_Mo_site_A": 1.46, "Bader_charge_e": -0.83}, "emptiest_Mo_site_before_it_was_emptied": {"height_A": 1.04, "neighbours_A": {"Mo": [2.57, 2.63, 2.65, 2.65, 2.69, 2.79, 2.83, 3.03, 3.06, 3.11, 3.13, 3.17, 3.32]}, "next_atom_beyond_those_A": 4.13, "Voronoi_volume_A3": 15.8}, "nearest_atom_to_that_site_now_A": 2.2, "Cu_to_that_A": 3.35, "host_atoms_well_off_their_sites": 1, "over_the_lowest_form_eV": {"r²SCAN": 1.97}}, {"form": "H", "Cu": {"height_A": 2.23, "neighbours_A": {"Mo": [2.3, 2.38, 2.39, 2.61, 2.71, 2.73, 2.76, 2.88]}, "next_atom_beyond_those_A": 3.18, "Voronoi_volume_A3": 15.0, "from_the_nearest_Mo_site_A": 0.89, "Bader_charge_e": -0.62}, "emptiest_Mo_site_before_it_was_emptied": {"height_A": 1.01, "neighbours_A": {"Mo": [2.57, 2.58, 2.64, 2.65, 2.72, 2.75, 2.8, 3.01, 3.05, 3.17, 3.19]}, "next_atom_beyond_those_A": 3.34, "Voronoi_volume_A3": 16.0}, "nearest_atom_to_that_site_now_A": 2.34, "Cu_to_that_A": 2.87, "host_atoms_well_off_their_sites": 3, "over_the_lowest_form_eV": {"r²SCAN": 2.82}}], "main_hops": [{"hop": 1, "between_forms": ["D", "F"], "atoms_that_move_A": [["Mo", 2.49], ["Cu", 1.84]], "Cu_at_the_top": {"height_A": 0.01, "neighbours_A": {"Mo": [2.33, 2.42, 2.54, 2.58, 2.58, 2.62, 2.71, 2.92]}, "next_atom_beyond_those_A": 3.34, "Voronoi_volume_A3": 14.5, "Bader_charge_e": -0.76}, "top": "A saddle that converged only to 0.24 eV/Å.", "top_over_its_two_ends_eV": {"r²SCAN": [1.89, 0.34]}, "top_over_the_lowest_form_eV": {"r²SCAN": 2.28}}, {"hop": 2, "between_forms": ["G", "G"], "atoms_that_move_A": [["Mo", 1.77]], "Mo_at_the_top": {"height_A": 0.0, "neighbours_A": {"Mo": [2.58, 2.58]}, "next_atom_beyond_those_A": 2.9, "Voronoi_volume_A3": 20.3, "Bader_charge_e": 0.27}, "top_over_its_two_ends_eV": {"r²SCAN": [0.66, 0.66]}, "top_over_the_lowest_form_eV": {"r²SCAN": 2.63}}, {"hop": 3, "between_forms": ["E", "H"], "atoms_that_move_A": [["Mo", 3.43], ["Cu", 1.29]], "Cu_at_the_top": {"height_A": 2.13, "neighbours_A": {"Mo": [2.28, 2.35, 2.51, 2.63, 2.67, 2.67, 2.75, 2.79]}, "next_atom_beyond_those_A": 3.04, "Voronoi_volume_A3": 14.3, "Bader_charge_e": -0.68}, "top_over_its_two_ends_eV": {"r²SCAN": [2.27, 0.18]}, "top_over_the_lowest_form_eV": {"r²SCAN": 3.0}}], "lowest_route_along_[001]": {"hops_in_a_repeat": 30, "repeat_A": {"[001]": 12.6, "[1-20]": 0.0}, "highest_hop": 2, "migration_barrier_eV": {"r²SCAN": 2.63, "PBEsol": 2.75, "RPBE": 2.54}}, "lowest_route_along_[1-20]": {"hops_in_a_repeat": 14, "repeat_A": {"[001]": 0.0, "[1-20]": 7.04}, "highest_hop": 3, "migration_barrier_eV": {"r²SCAN": 3.0, "PBEsol": 3.09, "RPBE": 2.88}}}, {"defect": "Cu as an interstitial, or on a site beside an interstitial Mo atom", "searched": {"PET-MAD": {"starts": 338, "forms": 131, "paths": 1451}, "r²SCAN": {"forms": 20, "paths": 10, "further_tops_looked_at": 15}}, "forms": [{"form": "A", "Cu": {"height_A": 0.0, "neighbours_A": {"Mo": [2.29, 2.29, 2.54, 2.54, 2.75, 2.76, 2.83, 2.83, 2.94, 2.94]}, "next_atom_beyond_those_A": 3.84, "Voronoi_volume_A3": 13.9, "from_the_nearest_Mo_site_A": 1.77, "Bader_charge_e": -0.71}, "over_the_lowest_form_eV": {"r²SCAN": 0.0}}, {"form": "B", "Cu": {"height_A": 0.01, "neighbours_A": {"Mo": [2.29, 2.29, 2.54, 2.55, 2.76, 2.76, 2.83, 2.84, 2.94, 2.95]}, "next_atom_beyond_those_A": 3.84, "Voronoi_volume_A3": 13.9, "from_the_nearest_Mo_site_A": 1.69, "Bader_charge_e": -0.71}, "over_the_lowest_form_eV": {"r²SCAN": 0.08}}, {"form": "C", "Cu": {"height_A": 1.02, "neighbours_A": {"Mo": [2.35, 2.38, 2.42, 2.43, 2.46, 2.49, 2.5, 2.63, 3.04]}, "next_atom_beyond_those_A": 3.71, "Voronoi_volume_A3": 12.2, "from_the_nearest_Mo_site_A": 1.75, "Bader_charge_e": -0.84}, "over_the_lowest_form_eV": {"r²SCAN": 1.11}}, {"form": "D", "Cu": {"height_A": 1.21, "neighbours_A": {"Mo": [2.59, 2.6, 2.62, 2.66, 2.7, 2.77, 2.81, 2.84, 2.85, 3.07, 3.09, 3.19, 3.3]}, "next_atom_beyond_those_A": 3.96, "Voronoi_volume_A3": 15.2, "from_the_nearest_Mo_site_A": 0.23, "Bader_charge_e": -0.48}, "Mo_atom_farthest_off_a_site": {"height_A": 0.07, "neighbours_A": {"Mo": [2.3, 2.36, 2.58, 2.62, 2.81, 2.86], "Cu": [2.7]}, "next_atom_beyond_those_A": 2.94, "Voronoi_volume_A3": 14.9, "from_the_nearest_Mo_site_A": 1.62}, "Cu_to_that_A": 2.7, "host_atoms_well_off_their_sites": 1, "over_the_lowest_form_eV": {"r²SCAN": 1.32}}], "main_hops": [{"hop": 1, "between_forms": ["B", "one that isn't listed"], "atoms_that_move_A": [["Cu", 1.58], ["Mo", 1.1], ["Mo", 1.05], ["Mo", 1.04], ["Mo", 0.91], ["Mo", 0.91]], "Cu_at_the_top": {"height_A": 0.27, "neighbours_A": {"Mo": [2.31, 2.36, 2.39, 2.48, 2.59, 2.79]}, "next_atom_beyond_those_A": 3.03, "Voronoi_volume_A3": 14.9, "Bader_charge_e": -0.59}, "top_over_the_lowest_form_eV": {"r²SCAN": 0.54}}, {"hop": 2, "between_forms": ["A", "B"], "atoms_that_move_A": [["Cu", 3.14]], "Cu_at_the_top": {"height_A": 0.33, "neighbours_A": {"Mo": [2.27, 2.36, 2.37, 2.59, 2.59, 2.63, 2.75]}, "next_atom_beyond_those_A": 3.24, "Voronoi_volume_A3": 14.4, "Bader_charge_e": -0.63}, "top_over_its_two_ends_eV": {"r²SCAN": [0.61, 0.53]}, "top_over_the_lowest_form_eV": {"r²SCAN": 0.61}}, {"hop": 3, "between_forms": ["one that isn't listed", "one that isn't listed"], "atoms_that_move_A": [["Cu", 3.15]], "Cu_at_the_top": {"height_A": 0.32, "neighbours_A": {"Mo": [2.27, 2.36, 2.37, 2.59, 2.59, 2.63, 2.76]}, "next_atom_beyond_those_A": 3.24, "Voronoi_volume_A3": 14.4, "Bader_charge_e": -0.63}, "top_over_the_lowest_form_eV": {"r²SCAN": 0.62}}, {"hop": 4, "between_forms": ["C", "B"], "atoms_that_move_A": [["Cu", 2.84], ["Mo", 1.22]], "Cu_at_the_top": {"height_A": 0.9, "neighbours_A": {"Mo": [2.32, 2.33, 2.36, 2.36, 2.42]}, "next_atom_beyond_those_A": 2.95, "Voronoi_volume_A3": 14.8, "Bader_charge_e": -0.64}, "top_over_its_two_ends_eV": {"r²SCAN": [1.31, 2.34]}, "top_over_the_lowest_form_eV": {"r²SCAN": 2.42}}, {"hop": 5, "between_forms": ["D", "D"], "atoms_that_move_A": [["Mo", 2.86], ["Mo", 2.81], ["Mo", 2.76]], "Mo_at_the_top": {"height_A": 0.71, "neighbours_A": {"Mo": [2.31, 2.45, 2.55, 2.7, 2.91], "Cu": [2.56]}, "next_atom_beyond_those_A": 3.0, "Voronoi_volume_A3": 15.4, "Bader_charge_e": -0.06}, "top_over_its_two_ends_eV": {"r²SCAN": [1.33, 1.33]}, "top_over_the_lowest_form_eV": {"r²SCAN": 2.66}}], "lowest_route_along_[001]": {"hops_in_a_repeat": 5, "repeat_A": {"[001]": 12.6, "[1-20]": 0.0}, "highest_hop": 3, "migration_barrier_eV": {"r²SCAN": 0.62, "PBEsol": 0.49, "RPBE": 0.49}}, "lowest_route_along_[1-20]": {"hops_in_a_repeat": 10, "repeat_A": {"[001]": 0.0, "[1-20]": 7.04}, "highest_hop": 5, "migration_barrier_eV": {"r²SCAN": 2.66, "PBEsol": 2.47, "RPBE": 2.33}}}], "result": {"in the perfect crystal": {"carried_in_r²SCAN_by": "Cu in place of Mo, with one Mo vacancy", "activation_energy_eV": {"r²SCAN": 4.23, "PBEsol": 4.05, "RPBE": 3.81}}, "along [001]": {"carried_in_r²SCAN_by": "Cu as an interstitial, or on a site beside an interstitial Mo atom", "activation_energy_eV": {"r²SCAN": 1.63, "PBEsol": 1.68, "RPBE": 1.58}}, "along [1-20]": {"carried_in_r²SCAN_by": "Cu as an interstitial, or on a site beside an interstitial Mo atom", "activation_energy_eV": {"r²SCAN": 3.67, "PBEsol": 3.66, "RPBE": 3.42}}, "segregation_energy_eV_negative_if_bound": {"r²SCAN": -1.04, "PBEsol": -0.99, "RPBE": -0.9}, "easiest_top_over_the_lowest_state_in_the_perfect_crystal_eV": {"r²SCAN": 0.58, "PBEsol": 0.68, "RPBE": 0.68}, "easiest_direction_less_the_perfect_crystal_eV": {"r²SCAN": -2.6, "PBEsol": -2.38, "RPBE": -2.23}, "agreement": "The methods agree on the sign. In r²SCAN, PBEsol and RPBE the activation energy is lower along the boundary. They span 0.37 eV, or 14% of the largest.", "with_the_segregation_energy_counted": {"about": "That difference plus the segregation energy is the change in the activation energy of the flux of Cu, while it's dilute and in equilibrium with the perfect crystal. A strongly bound one soon fills its sites, and then gains less.", "easiest_direction_less_the_perfect_crystal_eV": {"r²SCAN": -3.65, "PBEsol": -3.37, "RPBE": -3.13}, "agreement": "The methods agree on the sign. In r²SCAN, PBEsol and RPBE that flux has a lower activation energy along the boundary. They span 0.52 eV, or 14% of the largest."}, "log10_rates": {"about": "The common logarithm of (kT/h) exp(−E/kT), per second, with that activation energy as E. The prefactor is assumed, and entropies and correlation are left out, so it may be off by a few powers of ten.", "at_100_C": {"easiest direction": {"r²SCAN": -9.1, "PBEsol": -9.8, "RPBE": -8.4, "spread": 1.4}, "perfect crystal": {"r²SCAN": -44.2, "PBEsol": -41.8, "RPBE": -38.6, "spread": 5.6}}, "at_400_C": {"easiest direction": {"r²SCAN": 0.9, "PBEsol": 0.6, "RPBE": 1.3, "spread": 0.7}, "perfect crystal": {"r²SCAN": -18.5, "PBEsol": -17.2, "RPBE": -15.4, "spread": 3.1}}}}, "structures": {"of": "Cu as an interstitial, or on a site beside an interstitial Mo atom, at the boundary, relaxed in r²SCAN", "cell_A": [[12.6031, 0.0, 0.0], [0.0, 7.0453, 0.0], [0.0, 0.0, 26.1918]], "boundary_at_z_A": 13.1, "symbols": "Mo Mo Mo Mo Mo Mo Mo Mo Mo Mo Mo Mo Mo Mo Mo Mo Mo Mo Mo Mo Mo Mo Mo Mo Mo Mo Mo Mo Mo Mo Mo Mo Mo Mo Mo Mo Mo Mo Mo Mo Mo Mo Mo Mo Mo Mo Mo Mo Mo Mo Mo Mo Mo Mo Mo Mo Mo Mo Mo Mo Mo Mo Mo Mo Mo Mo Mo Mo Mo Mo Mo Mo Mo Mo Mo Mo Mo Mo Mo Mo Mo Mo Mo Mo Mo Mo Mo Mo Mo Mo Mo Mo Mo Mo Mo Mo Mo Mo Mo Mo Mo Mo Mo Mo Mo Mo Mo Mo Mo Mo Mo Mo Mo Mo Mo Mo Mo Mo Mo Mo Mo Mo Mo Mo Mo Mo Mo Mo Mo Mo Mo Mo Mo Mo Mo Mo Mo Mo Mo Mo Mo Mo Mo Mo Mo Mo Cu", "lowest_form_A": [[9.45, 1.68, 0.0], [4.4, 1.76, 0.13], [6.96, 1.77, 0.29], [11.81, 4.15, 1.01], [2.4, 4.18, 1.03], [8.64, 4.18, 1.04], [5.54, 4.22, 1.05], [0.78, 6.44, 1.41], [10.29, 6.4, 1.43], [3.93, 6.38, 1.48], [7.13, 6.35, 1.51], [11.78, 6.35, 24.68], [2.38, 6.38, 24.72], [8.61, 6.4, 24.76], [5.52, 6.44, 24.79], [0.76, 4.22, 25.15], [10.26, 4.18, 25.15], [3.9, 4.18, 25.16], [7.09, 4.15, 25.18], [11.94, 1.77, 25.9], [1.9, 1.76, 26.06], [11.84, 1.42, 2.26], [2.46, 1.41, 2.36], [8.68, 1.39, 2.44], [5.56, 1.38, 2.48], [0.84, 3.53, 3.01], [10.27, 3.52, 3.02], [4.01, 3.54, 3.06], [7.12, 3.53, 3.08], [11.88, 5.67, 3.64], [2.42, 5.67, 3.69], [8.72, 5.66, 3.71], [5.57, 5.66, 3.74], [0.85, 0.7, 4.37], [10.31, 0.69, 4.4], [4.0, 0.7, 4.44], [7.15, 0.7, 4.46], [11.89, 2.84, 5.07], [2.44, 2.84, 5.12], [8.73, 2.84, 5.15], [5.58, 2.84, 5.19], [0.88, 4.94, 5.78], [10.32, 4.93, 5.78], [4.02, 4.94, 5.84], [7.16, 4.94, 5.85], [11.9, 7.05, 6.46], [2.46, 0.01, 6.51], [8.74, 7.04, 6.53], [5.6, 0.0, 6.58], [0.89, 2.12, 7.18], [10.33, 2.12, 7.19], [4.03, 2.12, 7.26], [7.17, 2.11, 7.27], [11.92, 4.22, 7.85], [2.48, 4.22, 7.89], [8.76, 4.22, 7.94], [5.62, 4.22, 7.98], [0.91, 6.36, 8.58], [10.34, 6.33, 8.56], [4.06, 6.36, 8.65], [7.2, 6.34, 8.69], [11.96, 1.42, 9.22], [2.48, 1.4, 9.35], [8.78, 1.38, 9.33], [5.63, 1.38, 9.43], [0.89, 3.53, 9.96], [10.36, 3.54, 9.97], [4.04, 3.52, 10.05], [7.22, 3.52, 10.08], [11.96, 5.66, 10.56], [2.47, 5.66, 10.61], [8.86, 5.64, 10.76], [5.63, 5.62, 10.84], [0.96, 0.7, 11.57], [10.57, 0.72, 11.2], [4.07, 0.66, 11.65], [7.16, 0.59, 11.66], [11.93, 2.8, 11.97], [2.4, 2.91, 12.06], [8.78, 2.74, 12.03], [5.56, 2.9, 12.09], [0.71, 5.3, 12.78], [10.81, 4.98, 12.96], [3.15, 5.49, 13.1], [8.1, 4.98, 13.23], [5.6, 5.3, 13.42], [0.74, 2.9, 14.1], [10.13, 2.74, 14.16], [3.91, 2.91, 14.14], [6.98, 2.8, 14.22], [11.75, 0.58, 14.53], [2.24, 0.66, 14.54], [8.33, 0.72, 14.99], [5.34, 0.7, 14.62], [0.67, 5.62, 15.36], [10.04, 5.64, 15.43], [3.84, 5.66, 15.58], [6.95, 5.66, 15.63], [11.68, 3.52, 16.11], [2.26, 3.53, 16.14], [8.54, 3.54, 16.22], [5.41, 3.53, 16.23], [0.67, 1.38, 16.76], [10.12, 1.38, 16.86], [3.82, 1.41, 16.84], [6.94, 1.42, 16.97], [11.71, 6.34, 17.5], [2.24, 6.36, 17.54], [8.57, 6.33, 17.64], [5.39, 6.36, 17.62], [0.69, 4.22, 18.21], [10.15, 4.22, 18.25], [3.83, 4.22, 18.3], [6.99, 4.22, 18.34], [11.74, 2.11, 18.92], [2.27, 2.12, 18.93], [8.58, 2.12, 19.0], [5.41, 2.12, 19.01], [0.7, 0.0, 19.61], [10.16, 7.04, 19.66], [3.84, 0.01, 19.68], [7.0, 7.05, 19.74], [11.74, 4.94, 20.34], [2.28, 4.94, 20.36], [8.59, 4.93, 20.41], [5.43, 4.94, 20.42], [0.72, 2.84, 21.0], [10.18, 2.84, 21.04], [3.86, 2.84, 21.07], [7.02, 2.84, 21.12], [11.76, 0.7, 21.74], [2.3, 0.7, 21.75], [8.6, 0.69, 21.79], [5.45, 0.7, 21.82], [0.73, 5.66, 22.45], [10.19, 5.66, 22.48], [3.88, 5.66, 22.51], [7.03, 5.67, 22.56], [11.79, 3.53, 23.11], [2.3, 3.54, 23.13], [8.64, 3.52, 23.17], [5.46, 3.53, 23.18], [0.74, 1.38, 23.71], [10.22, 1.39, 23.75], [3.84, 1.41, 23.83], [7.06, 1.42, 23.93], [9.45, 0.08, 13.1]], "top_of_the_easiest_route_A": [[9.45, 1.68, 0.0], [4.4, 1.76, 0.13], [6.96, 1.77, 0.29], [11.81, 4.15, 1.01], [2.4, 4.18, 1.03], [8.64, 4.18, 1.04], [5.54, 4.22, 1.05], [0.78, 6.44, 1.41], [10.29, 6.4, 1.43], [3.93, 6.38, 1.48], [7.13, 6.35, 1.51], [11.78, 6.35, 24.68], [2.38, 6.38, 24.72], [8.61, 6.4, 24.76], [5.52, 6.44, 24.79], [0.76, 4.22, 25.15], [10.26, 4.18, 25.15], [3.9, 4.18, 25.16], [7.09, 4.15, 25.18], [11.94, 1.77, 25.9], [1.9, 1.76, 26.06], [11.82, 1.42, 2.27], [2.43, 1.4, 2.36], [8.66, 1.39, 2.44], [5.53, 1.38, 2.47], [0.81, 3.52, 3.02], [10.24, 3.52, 3.03], [3.98, 3.53, 3.05], [7.1, 3.52, 3.07], [11.84, 5.66, 3.66], [2.38, 5.66, 3.68], [8.69, 5.65, 3.71], [5.53, 5.65, 3.72], [0.8, 0.69, 4.39], [10.27, 0.68, 4.41], [3.94, 0.69, 4.42], [7.11, 0.69, 4.44], [11.83, 2.82, 5.1], [2.37, 2.83, 5.12], [8.68, 2.83, 5.15], [5.53, 2.83, 5.16], [0.8, 4.93, 5.8], [10.26, 4.93, 5.81], [3.95, 4.93, 5.8], [7.11, 4.94, 5.83], [11.84, 7.04, 6.5], [2.37, -0.01, 6.5], [8.69, 7.04, 6.53], [5.52, -0.01, 6.53], [0.79, 2.1, 7.22], [10.26, 2.1, 7.23], [3.94, 2.11, 7.21], [7.11, 2.1, 7.24], [11.83, 4.2, 7.89], [2.37, 4.21, 7.92], [8.69, 4.21, 7.91], [5.53, 4.21, 7.93], [0.8, 6.33, 8.62], [10.26, 6.35, 8.63], [3.95, 6.31, 8.56], [7.1, 6.34, 8.64], [11.83, 1.39, 9.35], [2.36, 1.38, 9.3], [8.68, 1.39, 9.37], [5.54, 1.38, 9.31], [0.78, 3.5, 10.02], [10.25, 3.52, 10.0], [3.94, 3.54, 10.0], [7.11, 3.51, 10.03], [11.82, 5.65, 10.62], [2.32, 5.6, 10.73], [8.68, 5.66, 10.63], [5.58, 5.61, 10.74], [0.83, 0.66, 11.61], [10.25, 0.72, 11.6], [3.95, 0.67, 11.17], [7.07, 0.66, 11.63], [11.8, 2.87, 12.05], [2.35, 2.83, 12.05], [8.68, 2.86, 12.05], [5.54, 2.83, 12.06], [0.14, 5.41, 13.06], [10.24, 5.3, 12.79], [2.6, 5.16, 13.36], [7.72, 5.39, 13.06], [5.26, 5.18, 13.34], [0.78, 2.92, 14.14], [10.23, 2.94, 14.1], [3.94, 2.87, 14.18], [7.08, 2.91, 14.15], [11.72, 0.63, 14.48], [2.06, 0.75, 14.81], [8.74, 0.63, 14.49], [5.79, 0.74, 14.82], [0.77, 5.65, 15.56], [10.23, 5.63, 15.38], [3.93, 5.71, 15.6], [7.08, 5.65, 15.57], [11.8, 3.54, 16.16], [2.37, 3.56, 16.2], [8.65, 3.54, 16.17], [5.49, 3.56, 16.21], [0.74, 1.43, 16.86], [10.22, 1.4, 16.79], [3.93, 1.42, 16.88], [7.11, 1.42, 16.88], [11.78, 6.37, 17.54], [2.35, 6.37, 17.59], [8.67, 6.37, 17.56], [5.51, 6.37, 17.61], [0.77, 4.24, 18.28], [10.22, 4.24, 18.25], [3.93, 4.24, 18.31], [7.08, 4.24, 18.3], [11.79, 2.14, 18.95], [2.35, 2.13, 18.97], [8.65, 2.13, 18.97], [5.5, 2.13, 18.99], [0.77, 0.02, 19.66], [10.22, 7.06, 19.64], [3.93, 0.02, 19.7], [7.08, 7.06, 19.7], [11.79, 4.96, 20.36], [2.35, 4.96, 20.39], [8.65, 4.95, 20.38], [5.5, 4.95, 20.41], [0.77, 2.85, 21.03], [10.22, 2.85, 21.03], [3.92, 2.85, 21.08], [7.07, 2.84, 21.1], [11.79, 0.71, 21.75], [2.35, 0.71, 21.77], [8.64, 0.7, 21.78], [5.5, 0.71, 21.8], [0.77, 5.66, 22.47], [10.22, 5.66, 22.48], [3.93, 5.67, 22.52], [7.07, 5.68, 22.54], [11.81, 3.54, 23.12], [2.33, 3.54, 23.14], [8.66, 3.54, 23.16], [5.49, 3.53, 23.18], [0.77, 1.39, 23.72], [10.24, 1.4, 23.74], [3.87, 1.41, 23.83], [7.08, 1.42, 23.92], [3.92, 0.35, 13.42]]}, "notes_on_the_results": {"doubts": ["For Cu in place of Mo, with one Mo vacancy, at the boundary: in this narrow cell it can travel through its periodic image, by a closed row of displaced atoms or by leaving a part of itself behind, which is no lone defect's route. Such forms, and the hops whose proposed paths do so, were set aside. ", "For Cu in place of Mo, with one Mo vacancy, at the boundary: at its highest point along [001] the two sides have sheared by 0.5 Å, which one defect couldn't do to a wide boundary, so that barrier may depend on the cell's width.", "For Cu in place of Mo, with one Mo vacancy, at the boundary: at its highest point along [1-20] the two sides have sheared by 0.4 Å, which one defect couldn't do to a wide boundary, so that barrier may depend on the cell's width.", "For Cu as an interstitial, or on a site beside an interstitial Mo atom, at the boundary: in this narrow cell it can travel through its periodic image, by a closed row of displaced atoms or by leaving a part of itself behind, which is no lone defect's route. Such forms, and the hops whose proposed paths do so, were set aside. ", "For Cu as an interstitial, or on a site beside an interstitial Mo atom, at the boundary: its highest hop along [1-20] moves 3 atoms at once, by 8.4 Å in all, in a cell only 7.0 Å wide, so its barrier may depend on that width."]}, "run_times": ["search for forms and paths on the learned potential PET-MAD, 71 runs (127 to 147 atoms): 2 to 3,284 s each on 8 vCPUs (AMD EPYC, AMD EPYC 9755, Intel Xeon).", "search for forms and paths on the learned potential PET-MAD, 4 runs (145 to 147 atoms): 3,019 to 5,698 s each on 16 vCPUs (AMD EPYC 9755, Intel Xeon, Intel Xeon 6975P-C).", "force constants on the learned potential PET-MAD, from which DFT's optimiser starts, 41 runs (145 to 147 atoms): 38 to 485 s each on 8 vCPUs (AMD EPYC, AMD EPYC 9755, Intel Xeon).", "r²SCAN relaxations of forms, paths and saddles in the DFT code, 54 runs (145 to 147 atoms): 11 to 265 s each on one H100.", "r²SCAN single point, with a search for lower electronic states, in the DFT code, 29 runs (127 to 147 atoms): 35 to 58 s each on one H100.", "PBEsol stresses of the perfect crystal, for its lattice, in the DFT code (1 atoms): 5 s on 16 vCPUs (AMD EPYC).", "PBEsol single point, with a search for lower electronic states, in the DFT code, 16 runs (127 to 147 atoms): 24 to 45 s each on one H100.", "RPBE stresses of the perfect crystal, for its lattice, in the DFT code (1 atoms): 4 s on 16 vCPUs (AMD EPYC).", "RPBE single point, with a search for lower electronic states, in the DFT code, 16 runs (127 to 147 atoms): 14 to 34 s each on one H100.", "r²SCAN single point, with a search for lower electronic states, in the DFT code (146 atoms): 46 s on one H200.", "r²SCAN relaxations of forms, paths and saddles in the DFT code, 29 runs (127 to 129 atoms): 43 to 10,840 s each on 8 vCPUs (AMD EPYC, AMD EPYC 9755, Intel Xeon, Intel Xeon 6975P-C).", "r²SCAN single point, with a search for lower electronic states, in the DFT code (128 atoms): 265 s on 16 vCPUs (AMD EPYC).", "PBEsol single point, with a search for lower electronic states, in the DFT code (128 atoms): 26 s on one H200.", "RPBE single point, with a search for lower electronic states, in the DFT code (128 atoms): 15 s on one H200."]}